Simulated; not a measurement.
{"formula": "KW3Cl9", "space_group": "P-31m", "property": "lattice thermal conductivity", "of": {"temperature_K": 300}, "method": {"name": "the phonons' Boltzmann equation by relaxation times, with three-phonon and isotope scattering but none by spins, and wave-like tunnelling between branches, on forces from r²SCAN+U", "program": "The DFT code and phono3py 4.13, with our own scripts for the force constants", "known_error": "In our tests near 300 K, some in PBEsol, crystals that were too anharmonic for this method or had imaginary modes came out at 0.3 to 4 times the measured value."}, "notes": ["An element's sites are numbered in the order in which the structure lists them.", "The values leave out spin–orbit coupling.", "The remaining notes are on the crystal's structure and ground state.", "The gap in r²SCAN+U may be too narrow, but a U on Mo or W can also open a gap in a crystal that is really a metal.", "The magnetic orders were compared without spin–orbit coupling, which is strong on W, and can change which is lowest.", "r²SCAN+U can choose the wrong magnetic order, or give one to a crystal that really has none."], "caution": "Some of these results are doubtful; see the notes after them.", "structure": {"cell": {"a": 9.466, "c": 8.687}, "sites": [["K", "2c", "1/3", "2/3", 0], ["W", "6k", 0.1908, 0, 0.3531], ["Cl", "6j", 0.2091, 0.7909, 0.5], ["Cl", "6k", 0.2091, 0, 0.8229], ["Cl", "6k", 0.4004, 0, 0.191]], "relaxed_in": "r²SCAN+U (U = 3 eV on W)", "starting_structure": "a measured one from the Crystallography Open Database"}, "values": {"conductivity_W_per_m_K": null}, "ground_state": {"method": "r²SCAN+U", "program": "dft", "energy_above_hull_meV_per_atom": 140, "magnetic_order": "antiferromagnetic"}, "notes_on_the_results": {"notes": ["The conductivity isn't settled, since the fitted force constants give imaginary phonons, among them one of 9i cm⁻¹ at Γ, moving the atoms mostly perpendicular to c, with 53% of its kinetic energy on Cl (26% on Cl1 and 20% on Cl3), 34% on W and 13% on K, which may be the fit's error or a real instability.", "With the imaginary modes simply left out, phono3py gives 0.39 W/(m K) at 300 K, as a mean over directions, with principal values from 0.32 to 0.54. That is by relaxation times and tunnelling, and without four-phonon scattering. It may be far off, and counts as no value. In our test in DFT, five real crystals with modes of up to 110i cm⁻¹ came out at 0.3 to 1.9 times their measured conductivities.", "The forces are those of the antiferromagnetic state that was calculated, at 0 K. Its spins or orbitals then have less symmetry than the crystal, so the fit averages the force constants over their domains, and misses the harmonic forces by 8.4%. Heat that the spins carry is left out, and so is their scattering of phonons. That scattering would lower the lattice's part, above all where the spins are disordered. In our test at 300 K, MnF₂, MnO and MnTe, and NiO and Fe₂O₃ with a U, came out at 0.7 to 1.4 times their measured conductivities, but Cr₂O₃ at 3.4 times.", "In its harmonic spectrum, by frozen waves, a mode at Γ or on the zone's boundary is too soft, beside the calculation's noise, to be sure of its frequency or that it's real.", "The remaining notes are on the crystal's structure and ground state.", "Its volume ends 6% larger than in the measured structure from which it began, which is beyond the usual error.", "An estimate puts this formula's other structure higher. It rests on a stored DFT result in the DFT code's r²SCAN+U.", "The lowest calculated mixture of competing phases rests on the fitted energy of W, with which that metal's compounds are usually off by 0.1 eV for each of its atoms, and seldom by over 0.3. Alloys and other metal-rich compounds of W are left out in r²SCAN+U, and one of them might lower the mixture.", "In its magnetic order, a distortion shifts atoms by up to 0.09 Å, which is averaged out in the structure that is given.", "A U works against bonds between atoms of Mo or W, and favours moments in their place: in our tests with r²SCAN, it removed the pairs of MoO₂'s measured structure, and took the real La₂Mo₂O₇ from 9 to 67 meV per atom above the hull. Here such atoms have moments and lie near enough to bond, so those moments, the structure and any gap may be false, and the crystal may seem more stable than it is."]}, "run_times": {"this_property": ["Drawing of randomly displaced supercells: 3 s on 4 vCPUs (AMD EPYC).", "r²SCAN+U single point, 58 runs (spin-polarised): from 20 s (78 atoms, 2 k-points) to 2.0 min (130 atoms, 4 k-points) on 16 vCPUs (AMD EPYC), summing to 42 min.", "PBEsol+U single point, 2 runs (26 atoms, spin-polarised): 22 s (16 k-points) and 52 s (64 k-points) on 16 vCPUs (AMD EPYC).", "PBEsol+U relaxation (26 atoms, 16 k-points, spin-polarised, 6 steps): 33 s on 16 vCPUs (AMD EPYC).", "PBEsol+U single point with band energies, 6 runs (26 atoms, 64 k-points, spin-polarised): from 64 s (bands at 15 k-points) to 1.9 min (bands at 80 k-points) on 16 vCPUs (AMD EPYC), summing to 8.0 min.", "PBEsol+U DFPT permittivity and Born charges with their ground state (26 atoms, 3×3×3 k-mesh, further k-points of its own for the field's response, spin-polarised): 4.2 min on 16 vCPUs (AMD EPYC).", "phono3py, harmonic phonons, after a fit of force constants to given forces (26 atoms, 175 q-points): 51 s on 16 vCPUs (AMD EPYC).", "phono3py, phonon Boltzmann transport by relaxation times with three-phonon scattering, after a fit of force constants to given forces (26 atoms, 175 q-points): 97 s on 16 vCPUs (AMD EPYC).", "Together these used 16 vCPU-hours."]}}